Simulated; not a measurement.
{"formula": "CaY3Pd12", "space_group": "P4/mmm", "property": "optical response and colour of a metal", "method": {"name": "r²SCAN", "program": "dft", "known_error": "In our tests on 21 metals, its reflectance near 633 nm missed the measured one by 4 percentage points in the median, but by 19 to 28 in copper, TiN and AuAl₂, and in an earlier test by 38 in VN."}, "notes": ["The spectrum is that of independent particles, without local fields or spin–orbit coupling. The free electrons' damping isn't calculated, but taken as 0.1 eV. The transitions between bands are smeared by 0.1 eV, and their lifetimes, which would smooth peaks and dips, are left out.", "A reflectance is a flat surface's at normal incidence, and the colour is that of its mirror reflection in daylight. They and ε are means over polarisations. The film is free-standing and has that mean ε, and the sunlight is AM1.5G. The sphere is far smaller than the wavelength, and a value for a range is a mean over photon energy. The dip is the lowest clear local minimum from 390 to 750 nm, and its place is only rough.", "The lowest plasmon is taken as the first energy at which ε₁ rises through zero with an ε₂ under 2, or under 5 if that zero is sharp. The strongest peak of energy loss can lie far higher. Over 8 eV ε₁ often grazes zero, so the plasmon can be many eV wide, and another zero could have counted. Its energy hasn't been tested against measurement."], "structure": {"cell": {"a": 4.096, "c": 16.373}, "sites": [["Ca", "1a", 0, 0, 0], ["Y", "1b", 0, 0, 0.5], ["Y", "2g", 0, 0, 0.2494], ["Pd", "1c", 0.5, 0.5, 0], ["Pd", "1d", 0.5, 0.5, 0.5], ["Pd", "2h", 0.5, 0.5, 0.2505], ["Pd", "4i", 0, 0.5, 0.1264], ["Pd", "4i", 0, 0.5, 0.3753]], "relaxed_in": "r²SCAN", "starting_structure": "a calculated one from the Alexandria database"}, "values": {"unscreened_plasma_energy_of_free_electrons_eV": 4.25, "least_unscreened_plasma_energy_over_polarisations_eV": 4.13, "polarisation_of_plasmon_and_onset": "none, as they are those of the mean ε", "lowest_plasmon_eV": 9.34, "interband_onset_eV": null, "reflectance_percent": {"450 nm": 56, "550 nm": 48, "633 nm": 41, "650 nm": 41}, "permittivity_at_633_nm": {"ε1": 11, "ε2": 13}, "dip_in_reflectance": {"wavelength_nm": 650, "reflectance_percent": 41}, "interband_ε2": {"0.5 eV": 18, "0.75 eV": 4.2, "1 eV": 5.1, "1.25 eV": 15, "1.5 eV": 14, "2 eV": 13, "3 eV": 20, "5 eV": 9.5}, "colour_CIELAB": {"L*": 74, "a*": -2, "b*": -8, "C*": 9}, "sunlight_absorbed_by_an_opaque_piece_percent": 51, "daylight_through_a_10_nm_film_percent": 23, "width_of_hyperbolic_range_eV": 0.0, "absorption_of_a_small_sphere_in_water_um2_per_um3": {"400 to 700 nm": 9.8, "700 to 1350 nm": 6.6}, "mean_interband_ε2_from_800_to_2500_nm": 9.8}, "ground_state": {"method": "r²SCAN", "program": "dft", "energy_above_hull_meV_per_atom": 13, "magnetic_order": "none"}, "notes_on_the_results": {"notes": ["The free electrons' plasma energy is 4.25 eV (4.3 across c and 4.1 along c). The mean ε₁ first rises through zero at 0.95 eV, but with an ε₂ of 6.1 that is too damped to count as a plasmon. The lowest zero that is sharp, or has little loss, is the plasmon at 9.34 eV.", "Up to 8 eV, the mean ε₂ of the transitions between bands has a local peak of 25 at 2.6 eV. It is already over 1 at 0.3 eV, the lowest energy that is looked at, so no onset is given. A clear window, in which it stays under 1 just above the plasmon, is looked for only where the plasmon lies under 5 eV.", "Between 0.5 and 5 eV, a small sphere of it in water absorbs with its most prominent peak at 0.91 eV, where its cross-section for each volume is 16 μm² per μm³ and ε is −4.3 + 5.3i for the polarisation that absorbs most. By 5 eV that cross-section has risen further, to 56. The sphere's plasmon needs ε₁ near −3.5 and a small ε₂.", "From 3.78 eV to 3.91 eV, ε₁ is negative for one polarisation and positive for another, and that is the widest of several such stretches. But to count as hyperbolic it has to be larger in size than ε₂ in both, and no such range is 0.05 eV wide. Within that stretch it comes nearest at 3.84 eV, where ε is 0.45 + 11i across c and −0.18 + 11i along c."]}, "run_times": {"this_property": ["r²SCAN single point with independent-particle optics (16 atoms, 256 k-points, 128-point k-mesh for the optics, 294 bands, k·p interpolation between the k-points): 8.7 min on 4 vCPUs (Intel Xeon)."]}}